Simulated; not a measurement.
{"formula": "MnRu6Al5", "space_group": "Cmmm", "property": "electric field gradients and quadrupole couplings", "method": {"name": "r²SCAN", "program": "dft", "known_error": "In our tests on 74 crystals, none a known magnet or with a U, 83 quadrupole couplings lay typically 10% from the measured ones, but small ones can be far off, and in four salts with nearly degenerate d orbitals Fe's Mössbauer splittings were mostly 1.6 to 3 times too large."}, "notes": ["The gradients are for atoms at rest. Vzz is the tensor's principal value of largest size. A coupling is the size of eQVzz/h, for the isotope's tabulated quadrupole moment Q (Stone, IAEA, INDC(NDS)-0833, 2021). A site's number counts its element's sites in the structure's order.", "The gradients are those of the magnetic state, whose order, uneven filling of the orbitals or slight distortion can give a site a gradient or an asymmetry that the structure's symmetry forbids. Where it makes a site's atoms differ, the largest is given. An NQR line leaves out the hyperfine field of that order, which would split it.", "The remaining notes are on the crystal's structure and ground state.", "r²SCAN can give a metal moments that are too large, or that the real one lacks, and can choose the wrong order."], "caution": "Some of these results are doubtful; see the notes after them.", "structure": {"cell": {"a": 4.211, "b": 12.643, "c": 5.963}, "sites": [["Mn", "2a", 0, 0, 0], ["Ru", "4l", 0, 0.5, 0.248], ["Ru", "8n", 0, 0.166, 0.2502], ["Al", "2d", 0, 0, 0.5], ["Al", "4i", 0, 0.3336, 0], ["Al", "4j", 0, 0.3347, 0.5]], "relaxed_in": "r²SCAN", "starting_structure": "a calculated one from the Alexandria database"}, "values": {"sites": {"Mn": {"Vzz_1e21_V_per_m2": 0.27, "asymmetry": 0.93, "isotope": "55Mn", "quadrupole_coupling_size_MHz": 2.12, "highest_NQR_line_MHz": 0.568}, "Ru1": {"Vzz_1e21_V_per_m2": -1.98, "asymmetry": 0.96, "isotope": "101Ru", "quadrupole_coupling_size_MHz": 22.0, "highest_NQR_line_MHz": 5.86}, "Ru2": {"Vzz_1e21_V_per_m2": 1.69, "asymmetry": 0.45, "isotope": "101Ru", "quadrupole_coupling_size_MHz": 18.8, "highest_NQR_line_MHz": 5.45}, "Al1": {"Vzz_1e21_V_per_m2": -0.32, "asymmetry": 0.88, "Vzz_axis": "along c", "isotope": "27Al", "quadrupole_coupling_size_MHz": 1.12, "highest_NQR_line_MHz": 0.303}, "Al2": {"Vzz_1e21_V_per_m2": 0.13, "asymmetry": 0.39, "Vzz_axis": "along c", "isotope": "27Al", "quadrupole_coupling_size_MHz": 0.462, "highest_NQR_line_MHz": 0.135}, "Al3": {"Vzz_1e21_V_per_m2": 0.07, "asymmetry": 0.95, "Vzz_axis": "along b", "isotope": "27Al", "quadrupole_coupling_size_MHz": 0.265, "highest_NQR_line_MHz": 0.071}}}, "ground_state": {"method": "r²SCAN", "program": "dft", "energy_above_hull_meV_per_atom": 3, "magnetic_order": "antiferromagnetic"}, "notes_on_the_results": {"notes": ["By Löwdin's projections, Al1's p orbital along the axis of Vzz holds 0.81 electrons, and the two across it 0.72 each on average; Al2's p orbital along the axis of Vzz holds 0.71 electrons, and the two across it 0.75 each on average; Al3's p orbital along the axis of Vzz holds 0.73 electrons, and the two across it 0.72 each on average. These counts move charge from anions to cations, so they compare only between sites with like neighbours, and to about 0.03 electron. In our tests an imbalance of under 0.2 electron followed the gradient poorly.", "At Mn, Ru1 and Ru2, a coarser mesh of k-points may change the gradient by up to a quarter, or by 0.04 × 10²¹ V/m² where it is small.", "Where the asymmetry is near 1, Vzz's sign and axis say little."]}, "run_times": {"this_property": ["r²SCAN single point with electric field gradients, 2 runs (24 atoms, spin-polarised): 37 s (280 k-points) and 95 s (616 k-points) on 16 vCPUs (AMD EPYC).", "r²SCAN single point (24 atoms, 280 k-points, spin-polarised): 53 s on 16 vCPUs (AMD EPYC).", "Together these used 49 vCPU-minutes."]}}